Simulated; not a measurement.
{"formula": "MgHfF6", "space_group": "Fm-3m", "property": "Seebeck coefficient against doping and temperature", "of": {"carriers": "electrons"}, "method": {"name": "Boltzmann equation at a constant relaxation time, on HSE06's bands with spin–orbit coupling", "program": "The DFT code and BoltzTraP2 26.3.1", "known_error": "In our only tests with gaps over 1 eV in r²SCAN, on three oxides and TiCoSb, whose gaps reach 2.2 eV, it fell short of all 14 measured coefficients, typically by a third. Our tests had bands that were fitted to HSE06's levels at fewer k-points."}, "notes": ["Each mass is that of one parabolic band with as many electrons and the same conductivity or Seebeck coefficient.", "While one sign of carrier conducts, the coefficient depends on how the relaxation time changes with energy, and not on its length. The second set of values has scattering in proportion to the density of states, which in doped crystals missed measurements by more, nearly always falling short, and sometimes had the wrong sign.", "Doping only moves the Fermi level in the static crystal's bands, which is crude at 10²¹ per cm³. Phonon drag and polarons are left out, and whether the crystal can be so doped or so heated isn't calculated.", "The remaining notes are on the crystal's structure and ground state.", "The gap of a halide in r²SCAN is typically 25 to 35% too narrow, by our tests."], "caution": "Some of these results are doubtful; see the notes after them.", "structure": {"cell": {"a": 7.952}, "sites": [["Mg", "4a", 0, 0, 0], ["Hf", "4b", 0.5, 0.5, 0.5], ["F", "24e", 0.2486, 0, 0]], "relaxed_in": "r²SCAN", "starting_structure": "a calculated one, made by putting other elements into a structure from the Materials Project or the Crystallography Open Database and relaxing it with the learned potential PET-OMat"}, "values": {"net_doping_per_cm3": [1e+18, 1e+19, 1e+20, 1e+21], "seebeck_coefficient_microvolt_per_K": {"300 K": [-435, -240, -71, -54], "600 K": [-560, -365, -190, -110], "900 K": [-708, -510, -321, -179]}, "seebeck_coefficient_with_scattering_by_density_of_states_microvolt_per_K": {"300 K": [-397, -206, null, 99], "600 K": [-505, -309, -127, 15], "900 K": [-621, -423, -230, -61]}, "conductivity_over_relaxation_time_1e18_per_ohm_m_s": {"300 K": [0.045, 0.46, 4.3, 9.2], "600 K": [0.026, 0.25, 2.0, 7.5], "900 K": [0.0089, 0.088, 0.81, 5.1]}, "fermi_level_above_the_conduction_band_bottom_eV": {"300 K": [-0.07, 0.0, 0.12, 0.25], "600 K": [-0.21, -0.09, 0.04, 0.18], "900 K": [-0.45, -0.27, -0.09, 0.1]}, "conductivity_mass_in_electron_masses": {"300 K": [0.62, 0.62, 0.66, 3.0], "600 K": [1.1, 1.1, 1.4, 3.8], "900 K": [3.2, 3.2, 3.5, 5.5]}, "seebeck_mass_in_electron_masses": {"300 K": [0.63, 0.63, null, null], "600 K": [0.84, 0.85, 0.95, 2.0], "900 K": [1.8, 1.8, 1.9, 2.7]}, "highest_power_factor_over_relaxation_time_1e10_W_per_m_K2_s": {"300 K": 3.2, "600 K": 9.1, "900 K": 16}, "doping_at_that_power_factor_per_cm3": {"300 K": 3e+19, "600 K": 1e+21, "900 K": 1e+21}, "seebeck_coefficient_at_that_power_factor_microvolt_per_K": {"300 K": -149, "600 K": -110, "900 K": -179}, "gap_of_these_bands_eV": 9.73}, "ground_state": {"method": "r²SCAN", "program": "dft", "energy_above_hull_meV_per_atom": 0, "magnetic_order": "none"}, "notes_on_the_results": {"notes": ["HSE06's levels were calculated at every k-point. A rough fit to them, from r²SCAN's bands, served only to choose the first of those k-points.", "The bands have a gap of 9.73 eV, against a gap of 8.36 eV in r²SCAN with spin–orbit coupling.", "Within 0.3 eV of their bottom, the conduction bands have minima at Γ (one valley) and at Γ (one valley, shared by 2 bands, 0.27 eV higher).", "The sums count the calculated bands' states within 1.2 eV of the band edges, with BoltzTraP2's limit on the Fermi function's argument (fd._FD_XMAX) set to 60. For the second set, our script finds the mean squared velocity at each energy in bins of 0.005 meV, on up to eight randomly shifted k-meshes.", "BoltzTraP2 interpolated the bands from 56 k-points that symmetry leaves distinct, and misses further points near the edges by about 1 meV. As a check, the sums were repeated with those further points in the interpolation, with other random shifts. That changes the given tables of Seebeck coefficients and conductivities by 10% or less, with a coefficient's size taken as at least 86 μV/K and at most 500. Any that it changes by over 10%, or doesn't give, is null, as is an axis's coefficient wherever its conductivity is. So is any mass or power factor that rests on one, or itself changes by over 10%, or whose best doping isn't settled.", "The highest power factor is sought among the dopings of 10¹⁷ to 10²¹ per cm³ that give the coefficient the carriers' own sign, and leave the Fermi level within 0.5 eV of the gap. At 600 and 900 K it is still rising at one of those limits."]}, "run_times": {"this_property": ["r²SCAN+SOC single point with band energies, 5 runs (8 atoms, 4×4×4 k-mesh): from 9 s (bands at 2 k-points) to 23 s (bands at 20 k-points) on 4 vCPUs (Intel Xeon), summing to 76 s.", "r²SCAN+SOC single point with band energies (8 atoms, 4×4×4 k-mesh, bands at 49 k-points): 6 s on 16 vCPUs (AMD EPYC).", "Gaussian-process model of a hybrid's correction to the bands, 5 runs: 1 to 4 s each on 4 vCPUs (Intel Xeon), summing to 11 s.", "HSE06+SOC single point with band energies, 4 runs (8 atoms, 4×4×4 k-mesh, light settings): from 31 s (bands at 12 k-points) to 54 s (bands at 18 k-points) on 16 vCPUs (AMD EPYC), summing to 2.6 min.", "HSE06+SOC single point with band energies (8 atoms, 4×4×4 k-mesh, bands at 86 k-points, light settings): 3.4 min on 16 vCPUs (Intel Xeon).", "BoltzTraP2, band interpolation and Boltzmann transport, 2 runs (8 atoms, 13 bands): 57 s (56 irreducible k-points) and 59 s (84 irreducible k-points) on 4 vCPUs (AMD EPYC).", "BoltzTraP2, band interpolation and search for valleys (8 atoms, 13 bands, 56 irreducible k-points): 5 s on 4 vCPUs (AMD EPYC).", "Together these used 1.9 vCPU-hours."]}}